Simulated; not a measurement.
{"formula": "Hg2Sb3Br", "space_group": "C2/c", "property": "band gap", "method": {"name": "HSE06, without phonons or spin–orbit coupling, but for the values that name the coupling", "program": "dft", "known_error": "In our tests on 150 semiconductors to which it gave 1 to 4 eV, HSE06 missed the measured gap by 0.3 eV on average, and was up to about 1 eV too narrow in ionic ones."}, "notes": ["HSE06's band edges were sought on its k-mesh, at points where the ground state's bands lie at or near their edges, and where its own levels pointed to a narrower gap. So a place that symmetry doesn't fix is usually taken from those bands, and is only rough.", "The change that spin–orbit coupling makes to the gap is from HSE06 made self-consistent with it.", "Coordinates of k are in the reciprocal axes of the conventional cell."], "caution": "The crystal's structure or ground state is in some doubt; see the notes after the results.", "values": {"band_gap_eV": 1.23, "gap_type": "indirect", "valence_top_at": "zone-boundary point k = (0, 1, 0)", "conduction_bottom_at": "near k = (0, 0.61, 0)", "least_direct_gap_eV": 1.47, "least_direct_gap_at": "near k = (0, 0.58, 0)", "band_gap_with_spin_orbit_eV": 1.22, "least_direct_gap_with_spin_orbit_eV": 1.46}, "structure": {"cell": {"a": 8.236, "b": 10.341, "c": 9.028, "beta": 102.19}, "sites": [["Hg", "8f", 0.2267, 0.1406, 0.1503], ["Sb", "4e", 0, 0.2915, 0.25], ["Sb", "8f", 0.1572, 0.4453, 0.4975], ["Br", "4e", 0, 0.8403, 0.25]], "relaxed_in": "r²SCAN+rVV10", "starting_structure": "a calculated one, made by putting other elements into a structure from the Materials Project or the Crystallography Open Database and relaxing it with the learned potential PET-OMat"}, "ground_state": {"method": "r²SCAN+rVV10", "program": "dft", "energy_above_hull_meV_per_atom": 2, "band_gap_eV": 0.96, "band_gap_with_spin_orbit_eV": 0.96, "magnetic_order": "none"}, "notes_on_the_results": {"notes": ["At their nearest, the two edges' k-points lie 0.24 Å⁻¹ apart.", "The remaining notes are on the crystal's structure and ground state.", "Learned potentials relaxed some other structures of this formula and put them higher, and DFT didn't calculate them, so one may still be lower."]}, "run_times": {"this_property": ["HSE06 single point with band energies, 2 runs (12 atoms): 50 s (12 k-points, bands at 2 k-points) and 54 s (45 k-points, bands at 10 k-points) on 16 vCPUs (Intel Xeon).", "HSE06+SOC single point with band energies (12 atoms, 12 k-points, bands at 2 k-points): 76 s on 32 vCPUs (Intel Xeon).", "Together these used 68 vCPU-minutes."]}}